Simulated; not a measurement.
{"formula": "LuRhO3", "space_group": "Pnma", "property": "lattice thermal conductivity", "of": {"temperature_K": 300}, "method": {"name": "the phonons' Boltzmann equation with three-phonon, four-phonon and isotope scattering, and wave-like tunnelling between branches, on forces from r²SCAN", "program": "The DFT code, phono3py 4.13 and FourPhonon 1.3, with our own scripts for the force constants", "known_error": "In our tests near 300 K, some in PBEsol, crystals that were too anharmonic for this method or had imaginary modes came out at 0.3 to 4 times the measured value."}, "notes": ["The crystal is taken as perfectly ordered, and any mixing of its elements on one kind of site, as in a solid solution, would usually lower the conductivity, and greatly if their masses differ widely.", "An element's sites are numbered in the order in which the structure lists them.", "Wavevectors q are in the reciprocal axes of the conventional cell.", "The remaining notes are on the crystal's structure and ground state.", "In our tests on compounds of Rh, Ir, Pd, Pt or Au with oxygen or a halogen, the gap in r²SCAN was typically 30 to 50% narrower than HSE06's, which may itself be too wide."], "caution": "Some of these results are doubtful; see the notes after them.", "structure": {"cell": {"a": 5.687, "b": 7.514, "c": 5.176}, "sites": [["Lu", "4c", 0.0846, 0.25, 0.4688], ["Rh", "4a", 0, 0, 0], ["O", "4c", 0.4426, 0.25, 0.6414], ["O", "8d", 0.1883, 0.5655, 0.6754]], "relaxed_in": "r²SCAN", "starting_structure": "a calculated one from the Materials Project"}, "values": {"conductivity_W_per_m_K": null}, "ground_state": {"method": "r²SCAN", "program": "dft", "energy_above_hull_meV_per_atom": 0, "magnetic_order": "none"}, "notes_on_the_results": {"notes": ["The conductivity isn't settled, since at 300 K the calculated widths of its phonons are on average 16.8% of their frequencies, counting none as over 100%, and we trust this perturbation theory only up to 8%. Without four-phonon scattering, whose calculated rates are unsure once they are so high, the mean width would be 9.3%. The fitted force constants give no imaginary phonon.", "The solution itself came to 1.34 W/(m K), as a mean over directions. That and the figures below may be far off, and count as no values. In our tests, crystals that were too anharmonic mostly came out at 0.4 to 0.9 times their measured conductivities, but CuI at 4 times. The force constants were fitted to the forces in 70 randomly displaced supercells, with Born charges found by perturbation theory with r²SCAN.", "By direction, the solution came to 1.32 W/(m K) along a, 1.68 along b and 1.01 along c.", "The heat capacity is 2.89 MJ/(m³ K). In displacements as large as classical thermal motion's, the cubic forces are 15% of the harmonic ones. The strongest bonds set that figure, which says little of a loosely held atom. Over all the modes, most of which carry little heat, the phonons' widths are on average 16.8% of their frequencies, and would be 9.3% without four-phonon scattering. Four-phonon collisions make 26% of the scattering of those that carry the heat.", "Half of the heat is carried by phonons below 196 cm⁻¹, and nine tenths below 489, in a spectrum that reaches 664. Half is carried by free paths of over 1.4 nm, in modes that hold 4.9% of the heat capacity. Half is carried by phonons that are faster than 2.2 km/s, and half by those that live longer than 0.70 ps. These medians follow whichever modes still carry the heat, so more scattering can raise them.", "By frequency, in steps of 100 cm⁻¹ from zero, the shares of the heat are 35, 15, 15, 6, 19 and 7%, with 2% above 600. By branch, counted from the lowest at each wavevector, the first 6 carry 7, 8, 14, 3, 2 and 1%, and the other 54 together 65%.", "These are the 8 modes with the largest shares of the heat on this mesh of 315 wavevectors, each with its number of equivalent wavevectors, its frequency, speed and lifetime, and their joint share: branch 3 at q = (1/7, 0, 1/9), ×4, 30 cm⁻¹, 2.8 km/s, 20 ps, 7.2%; branch 1 at q = (0, 1/5, 0), ×2, 21 cm⁻¹, 2.4 km/s, 14 ps, 2.5%; branch 2 at q = (0, 1/5, 0), ×2, 25 cm⁻¹, 2.8 km/s, 9.2 ps, 2.2%; branch 1 at q = (0, 1/5, 1/9), ×4, 32 cm⁻¹, 2.6 km/s, 5.7 ps, 1.9%; branch 3 at q = (0, 0, 1/9), ×2, 27 cm⁻¹, 3.6 km/s, 6.1 ps, 1.8%; branch 2 at q = (1/7, 1/5, 0), ×4, 34 cm⁻¹, 2.4 km/s, 4.7 ps, 1.4%; branch 3 at q = (1/7, 0, 0), ×2, 30 cm⁻¹, 3.5 km/s, 3.6 ps, 1.2%; branch 9 at q = (2/7, 0, 1/9), ×4, 111 cm⁻¹, 3.9 km/s, 1.6 ps, 0.9%. The modes nearest Γ also stand for the longer waves that the mesh misses, so their shares, and those of the lowest frequencies, depend on the mesh. The four-phonon rates are sampled at random, so the lifetime and share of a mode that is scattered mostly that way can be far off.", "It would be 48% higher without four-phonon scattering, 1% higher with one isotope of each element, and the same by relaxation times, which treat every collision as resisting the flow. Tunnelling between modes gives 40% of it, or 0.53 W/(m K), which is left out of the shares of the heat above. Our own correction for the longest sound waves, which phono3py's mesh samples poorly, gives 5% of the conductivity. In grains of 100 nm, whose walls scatter every phonon, it is 1.28 W/(m K), or 96% as much. That includes 0.53 W/(m K) of tunnelling, which was calculated again with the walls' scattering added to the modes' widths. Of the heat in those grains, tunnelling aside, half is carried below 208 cm⁻¹ and nine tenths below 493, and the lowest three branches carry 26%. With tunnelling, the conductivity within such a grain is 1.24 W/(m K) along a, 1.63 along b and 0.98 along c. Tunnelling isn't calculated again for the mean values without four-phonon scattering and with one isotope of each element, but is held at 0.53 W/(m K).", "By the fitted force constants, the lowest optical mode at Γ is 21 cm⁻¹, with 65% of its kinetic energy on Lu and 26% on O (26% on O2); and the lowest mode of the waves that double the cell, at q = (1/2, 0, 0), is 34 cm⁻¹, moving the atoms mostly along b, with 68% of its kinetic energy on Lu and 26% on O (26% on O2). Under 40 cm⁻¹ the fit can be off by tens of cm⁻¹, and can hide a weak instability. A mode can be low because its atoms are heavy, so these shares needn't show which atom is held most loosely.", "At 300 K its phonons are strongly damped. Heat then also shifts their frequencies, which is left out, and can change the value by a third or more.", "In its harmonic spectrum, by frozen waves, a mode at Γ or on the zone's boundary is too soft, beside the calculation's noise, to be sure of its frequency or that it's real."]}, "run_times": {"this_property": ["Drawing of randomly displaced supercells: 2 s on 4 vCPUs (AMD EPYC).", "r²SCAN single point, 51 runs: from 32 s (60 atoms, 12 k-points) to 3.2 min (100 atoms, 2×2×2 k-mesh) on 4 vCPUs, summing to 74 min.", "r²SCAN single point, 23 runs: from 15 s (100 atoms, 6 k-points) to 56 s (100 atoms, 12 k-points) on 16 vCPUs, summing to 11 min.", "r²SCAN DFPT permittivity and Born charges with their ground state (20 atoms, 96 k-points, further k-points of its own for the field's response): 99 s on 4 vCPUs (Intel Xeon 6975P-C).", "phono3py and FourPhonon, phonon Boltzmann transport with three-phonon scattering and randomly sampled four-phonon processes, after a fit of force constants to given forces (20 atoms, 315 three-phonon q-points): 4.8 min on 16 vCPUs (AMD EPYC).", "Together these used 9.3 vCPU-hours."]}}